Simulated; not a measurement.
{"formula": "TiRuOsSi", "space_group": "F-43m", "property": "orbital make-up of the electronic states", "method": {"name": "r²SCAN, with Löwdin's projections of the states", "program": "our DFT code", "known_error": "In our tests on 61 crystals, our DFT code and VASP agreed within 0.05 eV on a centre and 1 point on a share nine times in ten, but another choice of orbitals often changes a share by 10 to 60% of itself, and typically moves a centre by 0.1 eV, or by 0.3 for an early metal's d and 0.7 for a metal's p."}, "notes": ["Our DFT code projects the states on free atoms' orbitals, made orthogonal by Löwdin's method, and our own script averages over energy, so counts and shares are approximate.", "A shell's centre is the mean energy of the middle 80% of its filled states, over all its element's atoms, and its marks are the means around their 10% and 90% points. Its count includes its share of the bonds, so a formally empty shell has one too.", "Energies are from the valence-band top, and states are counted down to −12 eV, or −17 for Ti 3d and Si 3p. A shell may have gaps between its marks, so its centre is a mean and needn't be a level. Weight in a distant band can pull a mark far out, and the centre too.", "The shares of the highest filled and the lowest empty state are means over any states that are degenerate with them. Those within 0.3 eV can differ, since a flatter band nearby can outweigh that state.", "The rest of the states lies in shells that aren't named, such as most elements' outer s, or in no orbital, as between the atoms. Most metals' empty p shells aren't projected on, so their neighbours' counts and shares take in part of that weight.", "These states are calculated without spin–orbit coupling, which would split Os 5d, and could mix or swap the make-up of the band edges.", "The remaining notes are on the crystal's structure and ground state.", "In an intermetallic compound, boride, carbide or silicide of a transition metal, the gap in r²SCAN can be too wide as well as too narrow."], "structure": {"cell": {"a": 5.983}, "sites": [["Ti", "4a", 0, 0, 0], ["Ru", "4c", 0.25, 0.25, 0.25], ["Os", "4d", 0.75, 0.75, 0.75], ["Si", "4b", 0.5, 0.5, 0.5]], "relaxed_in": "r²SCAN", "starting_structure": "a calculated one from the Open Quantum Materials Database"}, "values": {"filled_shells": {"Ti 3d": {"electrons_per_atom": 2.8, "centre_eV": -3.36, "lower_mark_eV": -6.3, "upper_mark_eV": -1.7}, "Ru 4d": {"electrons_per_atom": 7.5, "centre_eV": -3.37, "lower_mark_eV": -6.0, "upper_mark_eV": -1.5}, "Os 5d": {"electrons_per_atom": 7.2, "centre_eV": -3.51, "lower_mark_eV": -6.1, "upper_mark_eV": -1.6}, "Si 3p": {"electrons_per_atom": 2.8, "centre_eV": -5.3, "lower_mark_eV": -7.2, "upper_mark_eV": -2.2}}, "shares_within_0.3_eV_of_the_valence_band_top_percent": {"Ti 3d": 31, "Ru 4d": 29, "Os 5d": 24, "Si 3p": 2, "the rest": 13}, "shares_within_0.3_eV_of_the_conduction_band_bottom_percent": {"Ti 3d": 91, "Ru 4d": 2, "Os 5d": 1, "Si 3p": 1, "the rest": 6}, "shares_of_the_highest_filled_state_percent": {"Ti 3d": 36, "Ru 4d": 27, "Os 5d": 21, "the rest": 15}, "shares_of_the_lowest_empty_state_percent": {"Ti 3d": 94, "the rest": 6}}, "ground_state": {"method": "r²SCAN", "program": "our DFT code", "energy_above_hull_meV_per_atom": 0, "magnetic_order": "none"}, "run_times": {"this_property": ["Our DFT code, r²SCAN single point with density of states (4 atoms, 10×10×10 k-mesh, 16×16×16 k-mesh for the density of states): 7 s on 4 vCPUs (AMD EPYC)."]}}